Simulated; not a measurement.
{"formula": "Zn", "space_group": "R-3m", "property": "orbital make-up of the electronic states", "method": {"name": "r²SCAN, with Löwdin's projections of the states", "program": "our DFT code", "known_error": "In our tests on 61 crystals, our DFT code and VASP agreed within 0.05 eV on a centre and 1 point on a share nine times in ten, but another choice of orbitals often changes a share by 10 to 60% of itself, and typically moves a centre by 0.1 eV, or by 0.3 for an early metal's d and 0.7 for a metal's p."}, "notes": ["Our DFT code projects the states on free atoms' orbitals, made orthogonal by Löwdin's method, and our own script averages over energy, so counts and shares are approximate.", "A shell's centre is the mean energy of the middle 80% of its filled states, over all its element's atoms, and its marks are the means around their 10% and 90% points. Its count includes its share of the bonds, so a formally empty shell has one too.", "In our tests against measurement (in arXiv:1505.05245 and arXiv:2007.11150), r²SCAN put the d states of Zn and Cd 1.6 to 3.2 eV too high.", "Energies are from the Fermi level, and states are counted down to −17 eV. A shell may have gaps between its marks, so its centre is a mean and needn't be a level. Weight in a distant band can pull a mark far out, and the centre too.", "Densities of states are of both spins, and are converged to about 5%, except beside narrow peaks and in dips. Those at the Fermi level are averaged over about 0.1 eV, so beside a steep edge they take in its tail."], "caution": "Some of these results are doubtful; see the notes after them.", "values": {"filled_shells": {"Zn 3d": {"electrons_per_atom": 10.0, "centre_eV": -7.9, "lower_mark_eV": -8.6, "upper_mark_eV": -7.3}}, "states_at_the_fermi_level_per_eV_per_atom": 0.19, "mean_states_per_eV_per_atom_in_ranges_from_the_fermi_level": {"−1.5 to 0 eV": 0.25, "−0.3 to 0 eV": 0.2, "0 to 0.3 eV": 0.19, "0 to 1.5 eV": 0.23}, "shares_at_the_fermi_level_percent": {"Zn 3d": 2, "the rest": 98}, "states_at_the_fermi_level_per_eV_per_atom_of_its_element": {"Zn 3d": 0.004}}, "structure": {"cell": {"a": 2.593, "c": 22.573}, "sites": [["Zn", "3a", 0, 0, 0], ["Zn", "6c", 0, 0, 0.2217]], "relaxed_in": "r²SCAN", "starting_structure": "a calculated one from the Open Quantum Materials Database"}, "ground_state": {"method": "r²SCAN", "program": "our DFT code", "energy_above_hull_meV_per_atom": 7, "magnetic_order": "none"}, "notes_on_the_results": {"notes": ["Within 1.5 eV of the Fermi level the density of states, per eV and atom and averaged over about 0.1 eV, is highest (0.31) at the upper end of that range. Within 1.5 eV of the Fermi level it is lowest (0.18) at +0.10 eV.", "The rest of the states lies in shells that aren't named, such as most elements' outer s, or in no orbital, as between the atoms. At the Fermi level it is so large that the named shells are a poor description. Most metals' empty p shells aren't projected on, so their neighbours' counts and shares take in part of that weight.", "The remaining notes are on the crystal's structure and ground state.", "Another structure of this formula, a measured one (COD 9008522) in space group P6_3/mmc, lies 7 meV per atom below the crystal."]}, "run_times": {"this_property": ["Our DFT code, r²SCAN single point with density of states (3 atoms, 16×16×16 k-mesh, 29×29×29 k-mesh for the density of states): 29 s on 16 vCPUs (Intel Xeon)."]}}